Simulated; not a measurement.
{"formula": "La2Ru", "space_group": "P4_2/mnm", "property": "Bader charges", "method": {"name": "r²SCAN, with Bader's analysis of the density", "program": "our DFT code", "known_error": "In our tests on over 100 crystals, our DFT code's and VASP's mean charges of an element differed by 0.01 e in the median, and by about 0.3 e at most, in perchlorates, where our DFT code's match a calculation with all the electrons."}, "notes": ["A Bader charge is not an oxidation state: in a salt it's usually smaller, and in an alloy it also counts how the atoms share the space.", "Our own script averages the atoms' charges, and gives any maximum of the density on a bond between two like atoms of a non-metal or metalloid to those atoms.", "Electrons between the atoms, as in an electride, count as an atom's unless the density has a maximum there."], "caution": "The crystal's structure or ground state is in some doubt; see the notes after the results.", "structure": {"cell": {"a": 6.719, "c": 4.264}, "sites": [["La", "4f", 0.3017, 0.3017, 0], ["Ru", "2a", 0, 0, 0]], "relaxed_in": "r²SCAN", "starting_structure": "a calculated one from the Alexandria database"}, "values": {"mean_charges_e": {"La": 0.99, "Ru": -1.97}, "mean_basin_volumes_Å3": {"La": 30.5, "Ru": 35.2}}, "ground_state": {"method": "r²SCAN", "program": "our DFT code", "energy_above_hull_meV_per_atom": 36, "magnetic_order": "none"}, "notes_on_the_results": {"notes": ["The remaining notes are on the crystal's structure and ground state.", "The crystal's relaxation began in space group Pnnm with 6 atoms in the primitive cell, and ended within 0.03 Å of the higher symmetry of space group P4_2/mnm.", "The crystal lies 36 meV per atom above another structure of this formula, one from OQMD in space group Pnma."]}, "run_times": {"this_property": ["Our DFT code, r²SCAN single point with Bader charges (6 atoms, 448 k-points): 20 s on 4 vCPUs (Intel Xeon)."]}}